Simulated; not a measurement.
{"material": "amorphous Al₃₅Hf₂₄Si₂₄Zr₁₇ oxynitride with 9% N", "nominal_atomic_percent": {"Al": 12.74, "Hf": 8.74, "N": 5.72, "O": 57.87, "Si": 8.74, "Zr": 6.19}, "how_its_cells_were_made": "The learned potential PET-MAD-S 1.6 cooled 6 melts of about 99 atoms (starting temperature 4000 to 4400 K) at 87 to 96 K/ps, with its pressure corrected to DFT's, to 45% of their starting temperature, and then to 300 K in a few ps. VASP, in r²SCAN+rVV10 without spin, then relaxed each glass's atoms and volume at 0 K. Springs kept the hot anions from pairing. So fast a quench leaves more disorder than a real glass has, and the composition may really crystallise or unmix.", "cells": 6, "density": {"method": "The volume that VASP's r²SCAN+rVV10 gave after the learned potential's quench.", "known_error": "It was 4% from the measured density (root mean square) in 45 oxide glasses and dense films.", "g_per_cm3": 5.17}, "thermal_conductivity": {"method": "Calculated by the harmonic theory of Allen and Feldman, in r²SCAN+rVV10 without spin, by our plane-wave PAW DFT code. That relaxed each cell's atoms again at its volume, to 0.003 eV/Å, and found its force constants by perturbation theory, at 500 eV and Γ. They were interpolated to 4×4×4 wavevectors, with the long-ranged forces of the Born charges. A mode's diffusivity sums its couplings to the others by the heat flux, and we gave that sum's delta function a Gaussian's standard deviation of 1.3 to 1.4 meV, which is four spacings of the lower half of the modes. The modes have Bose–Einstein statistics, and the structure is frozen at every temperature. Anharmonicity, the long free paths of sound waves, any electrons' heat and a film's interfaces are left out.", "known_error": "It usually reads low, and it failed its check on films. For about 55 bulk oxide glasses at room temperature, it gave a median 0.8 of the measured value, and 0.65 to 1.1 for eight in ten. About a quarter of those were measured as diffusivities, which we multiplied by our own heat capacities. For 19 oxide and nitride films the median was 0.8 too, but that range was 0.5 to 1.6, and it predicted the changes between one laboratory's films no better than assuming none. In–Zn and In–Ga–Zn oxides read 0.45 to 0.75, and no oxide of Hf or Zr could be checked. Other temperatures are nearly unchecked, and the cold values can be much lower still, as Si₃N₄'s was at 100 K.", "numerical_tests": "In tests on three to fourteen oxide cells each, other k-points, a higher cutoff or HSE06 moved the value at 300 K by under 2%. Twice the atoms moved Al₂O₃'s by 2%, and SiO₂'s by −1 ± 8%. VASP's force constants, with our own sum, agreed within 3% in two cells.", "cautions": ["Some of these results are doubtful; see the notes after them."], "at_300_k_w_per_m_k": 0.871, "its_standard_error_over_the_cells": 0.03, "by_cell_at_300_k_w_per_m_k": {"1": 0.913, "2": 0.974, "3": 0.853, "4": 0.817, "5": 0.806, "6": 0.862}, "thermal_diffusivity_at_300_k_mm2_per_s": 0.371, "by_temperature_w_per_m_k": {"100 K": 0.39, "150 K": 0.566, "200 K": 0.698, "250 K": 0.797, "300 K": 0.871, "400 K": 0.967, "500 K": 1.02, "600 K": 1.06}, "notes_on_the_results": {"cautions": ["In cell 3, some interpolated modes away from Γ are imaginary, and are left out."]}}, "minimum_thermal_conductivity": {"method": "Cahill and Pohl's formula, for comparison, with the speeds of sound from Voigt's averages of VASP's r²SCAN+rVV10 elastic constants. For those a learned potential proposed how the ions follow a strain.", "known_error": "For about 75 oxides and nitrides, the value at 300 K was a median 1.0 times the measured one, and 0.7 to 1.6 for eight in ten. Such cells' Young's moduli average about a fifth under the measured ones, so the speeds are probably a tenth low.", "longitudinal_and_transverse_speeds_km_per_s": [5.7, 3.01], "at_300_k_w_per_m_k": 1.1, "at_high_temperature_w_per_m_k": 1.2}, "thermodynamics": {"method": "Our harmonic sums over the same r²SCAN+rVV10 modes of our DFT code, at constant volume.", "known_error": "They weren't checked against measurements. They leave out anharmonicity, expansion, the glass transition and the configurational entropy.", "heat_capacity_j_per_g_k": {"100 K": 0.162, "150 K": 0.258, "200 K": 0.338, "250 K": 0.403, "300 K": 0.453, "400 K": 0.523, "500 K": 0.566, "600 K": 0.594}, "vibrational_entropy_at_300_k_j_per_k_and_mole_of_atoms": 16.1, "zero_point_energy_mev_per_atom": 84.7}, "vibrations": {"method": "Our sums over the same harmonic r²SCAN+rVV10 modes and Allen–Feldman diffusivities of our DFT code, with the cells pooled. A participation ratio is 1 where all atoms share a mode's energy equally.", "known_error": "They weren't checked against measurements. In four cells of various glasses, VASP's wavenumbers agreed within about 5 cm⁻¹ (root mean square). So small a cell describes the lowest band poorly, and overstates a localised mode's participation ratio.", "columns": ["per cent of the modes", "their mean diffusivity in mm²/s", "per cent of the conductivity at 300 K", "their mean participation ratio at Γ", "per cent of the infrared intensity at Γ, by the Born charges of every cell"], "by_wavenumber_per_cm": {"0 to 100": [5.9, 0.688, 15.9, 0.16, 0.6], "100 to 200": [14.2, 0.431, 23.4, 0.3, 3.7], "200 to 300": [14.7, 0.381, 19.8, 0.42, 8.4], "300 to 400": [13.5, 0.348, 14.9, 0.42, 11.3], "400 to 500": [12.6, 0.31, 10.8, 0.39, 13.4], "500 to 600": [10.4, 0.273, 6.6, 0.33, 14.2], "600 to 700": [8.4, 0.258, 4.1, 0.28, 12.6], "700 to 800": [6.4, 0.233, 2.3, 0.2, 10.9], "800 to 900": [6.0, 0.191, 1.3, 0.15, 10.5], "900 to 1000": [4.7, 0.157, 0.7, 0.11, 7.4], "1000 to 1100": [2.5, 0.161, 0.3, 0.07, 5.2], "1100 to 1200": [0.8, 0.072, 0.0, 0.03, 1.8]}}, "dielectric_response": {"method": "Perturbation theory in r²SCAN+rVV10 by our DFT code, on a shifted 2×2×2 mesh, with the ions' part from the harmonic modes at Γ. One soft mode can dominate that part in a cell, so these are medians over every cell.", "known_error": "These weren't themselves checked against measurements. In 356 oxide cells both constants were a median 2% above those of a method in VASP, whose static constant erred by about 25% against measured oxides. That one was 1.6 to 1.8 times too high for five of nine films with much La or Zr, and only 0.4 to 0.6 of the four highest measured constants, those of Nb₂O₅, SrTa₂O₆, LaLuO₃ and a bismuth borate.", "electronic_dielectric_constant": 3.63, "static_dielectric_constant": 13.4, "mean_born_charges_e": {"Al": 2.9, "Hf": 4.73, "N": -2.52, "O": -2.13, "Si": 3.38, "Zr": 4.76}}, "run_times": ["r²SCAN+rVV10 relaxation, perturbation theory with a field and Allen–Feldman sums in our DFT code, 6 runs (96 to 104 atoms): 421 to 499 s each on 16 vCPUs (AMD EPYC)."]}